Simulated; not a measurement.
{"formula": "Co3O4", "space_group": "Fd-3m", "property": "the elastic constants, and the bulk, shear and Young's moduli", "method": {"name": "small strains, starting from the crystal as relaxed in optB86b-vdW", "program": "VASP 6.6.1", "run_in": "optB86b-vdW", "as_run": ["VASP strained the relaxed crystal, in optB86b-vdW."], "in_general": "The cell is strained slightly along each independent direction, its atoms are relaxed, and the elastic constants are read from the stresses, in the ground state's own method and magnetic order. The moduli are Hill's means for a dense polycrystal at 0 K. They say how a perfect crystal gives at first, and nothing of when it yields or breaks. Our DFT code, VASP or ABINIT gives the forces and stresses, and our own scripts fit the constants to them. Outside our DFT code they also relax the atoms, and they correct VASP's stress for its cutoff."}, "notes": ["VASP strained the relaxed crystal, in optB86b-vdW."], "values": {"bulk_modulus_in_GPa": 217, "shear_modulus_in_GPa": 81, "Young's_modulus_in_GPa": 215}, "structure": {"origin_choice": 2, "cell": {"a": 8.05}, "sites": [["Co", "8a", 0.125, 0.125, 0.125], ["Co", "16d", 0.5, 0.5, 0.5], ["O", "32e", 0.2626, 0.2626, 0.2626]], "relaxed_in": "optB86b-vdW", "starting_structure": "a measured one from the Crystallography Open Database"}, "notes_on_the_results": {"notes": ["Elastic constants in GPa (atoms relaxed under strains of about 1%): C₁₁ = 310, C₁₂ = 171, C₄₄ = 89.4.", "A polycrystal, by Hill's mean: bulk modulus 217 GPa, shear modulus 80.6 GPa, Young's modulus 215 GPa, Poisson's ratio 0.33."]}, "run_times": {"this_calculation": ["The learned potential PET-OMat, finite-difference Hessian to precondition DFT's relaxation, 3 runs (14 atoms): 12 s each on 4 vCPUs (AMD EPYC), summing to 36 s.", "VASP, optB86b-vdW relaxation in a fixed cell for the elastic constants, 3 runs (14 atoms, 10×10×10 k-mesh, spin-polarised): from 5.7 min (2 steps) to 37 min (3 steps) on 16 vCPUs, summing to 79 min.", "Together these used 21 vCPU-hours."]}}